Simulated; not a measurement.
{"series": "Selective deposition: a molecule's loss from a layer of EtOH [ethanol] on bare TiN(100), by each co-reactant", "what_changes": "the co-reactant", "about": "These values are gathered from the members' own records, and the series may have further members that aren't given here. A pair of members is compared in the methods that have both. The methods disagree on it if two put it in opposite orders, each by more than any stated margin, and it's otherwise too close to tell if one is within that margin. Signs are counted likewise. A percentage is null where the mean size is within the margin. Agreement between methods doesn't show that they're right.", "quantities": [{"quantity": "the energy of the fastest reaction's top, from the reactants, in eV", "methods_and_checks": ["Each member is the first loss from one small, full layer, of a molecule from its better-held half (or of the nearest pairs, for a disulfide). A molecule's going back as it came is left out of the losses by heat. Which sorts were searched depends on what lies near those molecules, such as a proton of the face's, so a difference between members may be their packings' doing. A lower path, or another reaction altogether, may exist. Plane-wave PAW DFT on slabs in the DFT code. Learned potentials proposed the structures, r²SCAN+rVV10 converged them, and any other method is a single point on those. Energies have no zero-point terms. The fastest of the searched reactions is taken for each member, by transition-state theory at 250 °C and 10 Pa, so its sort can change along the series. No rate can exceed the gas's collisions with a site. A star marks what is bound to the surface, and an amorphous face is one small patch, whose sites may not be typical. A product can fall back until its by-product leaves, or until a further step uses it up, which is assumed to take a second. An H atom that splits off an arriving molecule on a metal is assumed not to return. This method's transition states missed our check against measurements: r²SCAN+rVV10 put 18 of 19, mostly of small molecules on silicon and metals, lower against the gas than experiments do, and was off by 0.38 eV on average (76% of their mean size, or 3.7 decades in a rate at 250 °C), and rev-vdW-DF2 by 0.30 eV (59%). A second check judged r²SCAN+rVV10's mean errors by pass marks that we fixed beforehand. Its measurements are mostly of small molecules, and its desorptions mostly of weakly bound ones, near 200 K. The 55 free-energy barriers to desorption from metals were 22% off, mostly too high, which passes, but is no better than guessing one value for all (rev-vdW-DF2 was 30% off, mostly too low, and misses). Without Au and Ag r²SCAN+rVV10's error is 32%, which would miss. The 31 on bare oxides and graphite were 18% off, which passes (rev-vdW-DF2 was 29% off, and misses). The 20 prefactors of desorption were 1.5 decades off, mostly too high, which only just passes, but is no better than guessing one value for all. The 16 free-energy barriers to a first reaction on metals were 26% off, mostly too low, which misses (rev-vdW-DF2 was 26% off, mostly too low, and misses). The 14 free-energy barriers to a layer's decomposition on metals were 51% off, mostly too high, which misses, and is no better than guessing one value for all (rev-vdW-DF2 was 50% off, and misses). The worst was four times too high, in a perfect layer that left its fragments no free site, and 3 more layers gave no value. The 10 chances that a precursor reacts at a collision were 4.2 decades off, too high in 8, which misses, and is no better than guessing one value for all (rev-vdW-DF2 was 4.0 decades off, too high in 8, and misses). About half of those references are our estimates from the dose that saturates a face, whereas the calculation is for its best site. The 12 chances that H₂ or CH₄ reacts at a collision with a metal were 1.6 decades off, too high in 12, which passes (rev-vdW-DF2 was 1.0 decades off, too high in 10, and passes). The 43 full layers' densities were 27% off, which misses. On metals the outcome was right for 42 of 43 molecules that react on heating, and 18 of 27 that leave whole, which misses. Another 5 of its slowest cases hadn't ended. No rate was checked for a precursor of Mo, Ru or Hf, on a native oxide, or for any precursor on a layer. These are calculated steps on ideal slabs, and no forecast of whether or where a film grows, even where the methods agree. A rule that we built on such steps called 22 of 50 published cases of selective deposition rightly (44%), where always saying “no selectivity” gets 25."], "members": [{"member": "H₂ [hydrogen]", "note": "C₂H₅O* + H₂ → EtOH + H*. In r²SCAN+rVV10 its products lie 1.69 eV above that top, which can matter more to its rate. Its cell is the wider one.", "r²SCAN+rVV10": 0.44, "rev-vdW-DF2": 0.51, "optB88-vdW": 0.56}, {"member": "H₂O [water]", "note": "C₂H₅O* + H₂O → EtOH + OH*. In r²SCAN+rVV10 its products lie 1.39 eV above that top, which can matter more to its rate. Its cell is the wider one. ", "r²SCAN+rVV10": -0.88, "rev-vdW-DF2": -0.73, "optB88-vdW": -0.73}], "agreement": {"margin": 0.03, "all methods": {"on_each_member's_sign": {"agree": 2, "disagree": 0}, "on_each_pair's_order": {"agree": 1, "disagree": 0}}, "rev-vdW-DF2 against r²SCAN+rVV10": {"on_each_member's_sign": {"agree": 2, "disagree": 0}, "on_each_pair's_order": {"agree": 1, "disagree": 0}, "mean_difference": 0.11, "mean_absolute_difference_as_percent_of_the_mean_size": 16.7, "mean_absolute_difference_in_changes_between_members_as_percent_of_their_mean_size": 6.1}, "optB88-vdW against r²SCAN+rVV10": {"on_each_member's_sign": {"agree": 2, "disagree": 0}, "on_each_pair's_order": {"agree": 1, "disagree": 0}, "mean_difference": 0.135, "mean_absolute_difference_as_percent_of_the_mean_size": 20.5, "mean_absolute_difference_in_changes_between_members_as_percent_of_their_mean_size": 2.3}}}, {"quantity": "the fastest reaction's barrier from the bound molecule, in eV", "methods_and_checks": ["Each member is the first loss from one small, full layer, of a molecule from its better-held half (or of the nearest pairs, for a disulfide). A molecule's going back as it came is left out of the losses by heat. Which sorts were searched depends on what lies near those molecules, such as a proton of the face's, so a difference between members may be their packings' doing. A lower path, or another reaction altogether, may exist. Plane-wave PAW DFT on slabs in the DFT code. Learned potentials proposed the structures, r²SCAN+rVV10 converged them, and any other method is a single point on those. Energies have no zero-point terms. The fastest of the searched reactions is taken for each member, by transition-state theory at 250 °C and 10 Pa, so its sort can change along the series. No rate can exceed the gas's collisions with a site. A star marks what is bound to the surface, and an amorphous face is one small patch, whose sites may not be typical. A product can fall back until its by-product leaves, or until a further step uses it up, which is assumed to take a second. An H atom that splits off an arriving molecule on a metal is assumed not to return. This method's transition states missed our check against measurements: r²SCAN+rVV10 put 18 of 19, mostly of small molecules on silicon and metals, lower against the gas than experiments do, and was off by 0.38 eV on average (76% of their mean size, or 3.7 decades in a rate at 250 °C), and rev-vdW-DF2 by 0.30 eV (59%). A second check judged r²SCAN+rVV10's mean errors by pass marks that we fixed beforehand. Its measurements are mostly of small molecules, and its desorptions mostly of weakly bound ones, near 200 K. The 55 free-energy barriers to desorption from metals were 22% off, mostly too high, which passes, but is no better than guessing one value for all (rev-vdW-DF2 was 30% off, mostly too low, and misses). Without Au and Ag r²SCAN+rVV10's error is 32%, which would miss. The 31 on bare oxides and graphite were 18% off, which passes (rev-vdW-DF2 was 29% off, and misses). The 20 prefactors of desorption were 1.5 decades off, mostly too high, which only just passes, but is no better than guessing one value for all. The 16 free-energy barriers to a first reaction on metals were 26% off, mostly too low, which misses (rev-vdW-DF2 was 26% off, mostly too low, and misses). The 14 free-energy barriers to a layer's decomposition on metals were 51% off, mostly too high, which misses, and is no better than guessing one value for all (rev-vdW-DF2 was 50% off, and misses). The worst was four times too high, in a perfect layer that left its fragments no free site, and 3 more layers gave no value. The 10 chances that a precursor reacts at a collision were 4.2 decades off, too high in 8, which misses, and is no better than guessing one value for all (rev-vdW-DF2 was 4.0 decades off, too high in 8, and misses). About half of those references are our estimates from the dose that saturates a face, whereas the calculation is for its best site. The 12 chances that H₂ or CH₄ reacts at a collision with a metal were 1.6 decades off, too high in 12, which passes (rev-vdW-DF2 was 1.0 decades off, too high in 10, and passes). The 43 full layers' densities were 27% off, which misses. On metals the outcome was right for 42 of 43 molecules that react on heating, and 18 of 27 that leave whole, which misses. Another 5 of its slowest cases hadn't ended. No rate was checked for a precursor of Mo, Ru or Hf, on a native oxide, or for any precursor on a layer. These are calculated steps on ideal slabs, and no forecast of whether or where a film grows, even where the methods agree. A rule that we built on such steps called 22 of 50 published cases of selective deposition rightly (44%), where always saying “no selectivity” gets 25."], "members": [{"member": "H₂ [hydrogen]", "note": "C₂H₅O* + H₂ → EtOH + H*. In r²SCAN+rVV10 its products lie 1.69 eV above that top, which can matter more to its rate. Its cell is the wider one.", "r²SCAN+rVV10": 0.47, "rev-vdW-DF2": 0.46, "optB88-vdW": 0.51}, {"member": "H₂O [water]", "note": "C₂H₅O* + H₂O → EtOH + OH*. In r²SCAN+rVV10 its products lie 1.39 eV above that top, which can matter more to its rate. Its cell is the wider one. ", "r²SCAN+rVV10": 0.19, "rev-vdW-DF2": 0.18, "optB88-vdW": 0.2}], "agreement": {"margin": 0.03, "all methods": {"on_each_member's_sign": {"agree": 2, "disagree": 0}, "on_each_pair's_order": {"agree": 1, "disagree": 0}}, "rev-vdW-DF2 against r²SCAN+rVV10": {"on_each_member's_sign": {"agree": 2, "disagree": 0}, "on_each_pair's_order": {"agree": 1, "disagree": 0}, "mean_difference": -0.01, "mean_absolute_difference_as_percent_of_the_mean_size": 3.0, "mean_absolute_difference_in_changes_between_members_as_percent_of_their_mean_size": 0.0}, "optB88-vdW against r²SCAN+rVV10": {"on_each_member's_sign": {"agree": 2, "disagree": 0}, "on_each_pair's_order": {"agree": 1, "disagree": 0}, "mean_difference": 0.025, "mean_absolute_difference_as_percent_of_the_mean_size": 7.6, "mean_absolute_difference_in_changes_between_members_as_percent_of_their_mean_size": 10.7}}}, {"quantity": "the fastest reaction's effective free-energy barrier G at 250 °C and 10 Pa, in eV, such that its rate for a site is (kT/h) exp(−G/kT)", "methods_and_checks": ["Each member is the first loss from one small, full layer, of a molecule from its better-held half (or of the nearest pairs, for a disulfide). A molecule's going back as it came is left out of the losses by heat. Which sorts were searched depends on what lies near those molecules, such as a proton of the face's, so a difference between members may be their packings' doing. A lower path, or another reaction altogether, may exist. Plane-wave PAW DFT on slabs in the DFT code. Learned potentials proposed the structures, r²SCAN+rVV10 converged them, and any other method is a single point on those. Energies have no zero-point terms. The fastest of the searched reactions is taken for each member, by transition-state theory at 250 °C and 10 Pa, so its sort can change along the series. No rate can exceed the gas's collisions with a site. A star marks what is bound to the surface, and an amorphous face is one small patch, whose sites may not be typical. A product can fall back until its by-product leaves, or until a further step uses it up, which is assumed to take a second. An H atom that splits off an arriving molecule on a metal is assumed not to return. This method's transition states missed our check against measurements: r²SCAN+rVV10 put 18 of 19, mostly of small molecules on silicon and metals, lower against the gas than experiments do, and was off by 0.38 eV on average (76% of their mean size, or 3.7 decades in a rate at 250 °C), and rev-vdW-DF2 by 0.30 eV (59%). A second check judged r²SCAN+rVV10's mean errors by pass marks that we fixed beforehand. Its measurements are mostly of small molecules, and its desorptions mostly of weakly bound ones, near 200 K. The 55 free-energy barriers to desorption from metals were 22% off, mostly too high, which passes, but is no better than guessing one value for all (rev-vdW-DF2 was 30% off, mostly too low, and misses). Without Au and Ag r²SCAN+rVV10's error is 32%, which would miss. The 31 on bare oxides and graphite were 18% off, which passes (rev-vdW-DF2 was 29% off, and misses). The 20 prefactors of desorption were 1.5 decades off, mostly too high, which only just passes, but is no better than guessing one value for all. The 16 free-energy barriers to a first reaction on metals were 26% off, mostly too low, which misses (rev-vdW-DF2 was 26% off, mostly too low, and misses). The 14 free-energy barriers to a layer's decomposition on metals were 51% off, mostly too high, which misses, and is no better than guessing one value for all (rev-vdW-DF2 was 50% off, and misses). The worst was four times too high, in a perfect layer that left its fragments no free site, and 3 more layers gave no value. The 10 chances that a precursor reacts at a collision were 4.2 decades off, too high in 8, which misses, and is no better than guessing one value for all (rev-vdW-DF2 was 4.0 decades off, too high in 8, and misses). About half of those references are our estimates from the dose that saturates a face, whereas the calculation is for its best site. The 12 chances that H₂ or CH₄ reacts at a collision with a metal were 1.6 decades off, too high in 12, which passes (rev-vdW-DF2 was 1.0 decades off, too high in 10, and passes). The 43 full layers' densities were 27% off, which misses. On metals the outcome was right for 42 of 43 molecules that react on heating, and 18 of 27 that leave whole, which misses. Another 5 of its slowest cases hadn't ended. No rate was checked for a precursor of Mo, Ru or Hf, on a native oxide, or for any precursor on a layer. These are calculated steps on ideal slabs, and no forecast of whether or where a film grows, even where the methods agree. A rule that we built on such steps called 22 of 50 published cases of selective deposition rightly (44%), where always saying “no selectivity” gets 25."], "members": [{"member": "H₂ [hydrogen]", "note": "C₂H₅O* + H₂ → EtOH + H*. In r²SCAN+rVV10 its products lie 1.69 eV above that top, which can matter more to its rate. In r²SCAN+rVV10 that rate is 10^-13.4 s⁻¹. Its cell is the wider one.", "rev-vdW-DF2": 2.63, "optB88-vdW": 2.85}, {"member": "H₂O [water]", "note": "C₂H₅O* + H₂O → EtOH + OH*. In r²SCAN+rVV10 its products lie 1.39 eV above that top, which can matter more to its rate. In r²SCAN+rVV10 that rate is 10^1.1 s⁻¹. Its cell is the wider one. ", "r²SCAN+rVV10": 1.24, "rev-vdW-DF2": 1.19, "optB88-vdW": 1.32}]}]}